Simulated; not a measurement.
{"formula": "Ti2Te", "space_group": "C2/m", "property": "electric field gradients and quadrupole couplings", "method": {"name": "r²SCAN", "program": "dft", "known_error": "In our tests on 74 crystals, none a known magnet or with a U, 83 quadrupole couplings lay typically 10% from the measured ones, but small ones can be far off, and in four salts with nearly degenerate d orbitals Fe's Mössbauer splittings were mostly 1.6 to 3 times too large."}, "notes": ["The gradients are for atoms at rest. Vzz is the tensor's principal value of largest size. A coupling is the size of eQVzz/h, for the isotope's tabulated quadrupole moment Q (Stone, IAEA, INDC(NDS)-0833, 2021). A site's number counts its element's sites in the structure's order.", "Spin–orbit coupling is left out, which can move the gradients at and beside Te. In our tests it moved some heavy elements' by next to nothing, and Bi's in Bi₂Se₃ by over half.", "The gradients are those of the magnetic state, whose order, uneven filling of the orbitals or slight distortion can give a site a gradient or an asymmetry that the structure's symmetry forbids. Where it makes a site's atoms differ, the largest is given. An NQR line leaves out the hyperfine field of that order, which would split it.", "The remaining notes are on the crystal's structure and ground state.", "r²SCAN can give a metal moments that are too large, or that the real one lacks, and can choose the wrong order."], "caution": "Some of these results are doubtful; see the notes after them.", "structure": {"cell": {"a": 14.3, "b": 3.676, "c": 9.449, "beta": 91.25}, "sites": [["Ti", "4i", 0.082, 0, 0.4198], ["Ti", "4i", 0.2106, 0, 0.1309], ["Ti", "4i", 0.262, 0, 0.6058], ["Ti", "4i", 0.4053, 0, 0.3632], ["Te", "4i", 0.1469, 0, 0.8537], ["Te", "4i", 0.4257, 0, 0.8036]], "relaxed_in": "r²SCAN", "starting_structure": "a calculated one from the Open Quantum Materials Database"}, "values": {"sites": {"Ti1": {"Vzz_1e21_V_per_m2": -3.07, "asymmetry": 0.44, "Vzz_axis": "at 82° to its shortest bond (to Ti)", "isotope": "49Ti", "quadrupole_coupling_size_MHz": 18.4, "highest_NQR_line_MHz": 3.86}, "Ti2": {"Vzz_1e21_V_per_m2": -2.49, "asymmetry": 0.02, "Vzz_axis": "along c", "isotope": "49Ti", "quadrupole_coupling_size_MHz": 14.8, "highest_NQR_line_MHz": 3.18}, "Ti3": {"Vzz_1e21_V_per_m2": 0.94, "asymmetry": 0.18, "Vzz_axis": "along c", "isotope": "49Ti", "quadrupole_coupling_size_MHz": 5.63, "highest_NQR_line_MHz": 1.2}, "Ti4": {"Vzz_1e21_V_per_m2": 0.39, "asymmetry": 0.16, "Vzz_axis": "at 44° to its shortest bond (to Ti)", "isotope": "49Ti", "quadrupole_coupling_size_MHz": 2.31, "highest_NQR_line_MHz": 0.493}, "Te1": {"Vzz_1e21_V_per_m2": 2.95, "asymmetry": 0.21}, "Te2": {"Vzz_1e21_V_per_m2": 6.13, "asymmetry": 0.0}}}, "ground_state": {"method": "r²SCAN", "program": "dft", "energy_above_hull_meV_per_atom": 33, "magnetic_order": "antiferromagnetic"}, "notes_on_the_results": {"notes": ["At Te1 and Te2, a coarser mesh of k-points may change the gradient by up to a quarter, or by 0.04 × 10²¹ V/m² where it is small.", "The remaining notes are on the crystal's structure and ground state.", "Learned potentials relaxed some other structures of this formula and put them higher, and DFT didn't calculate them, so one may still be lower."]}, "run_times": {"this_property": ["r²SCAN single point with electric field gradients, 2 runs (24 atoms, spin-polarised): 3.1 min (198 k-points) and 4.8 min (390 k-points) on 16 vCPUs (AMD EPYC)."]}}